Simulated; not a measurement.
{"formula": "LuCuO2", "space_group": "P6_3/mmc", "property": "band gap under pressure", "method": {"name": "r²SCAN, from cells of slightly less and more volume with the shape and atoms relaxed, at 0 K", "program": "our DFT code", "known_error": "In our tests of r²SCAN on nine mostly stiff crystals without moments, the gap's dE/d ln V was on average 1.0 eV from the measured one and its dE/dP 7 meV per GPa, though a soft crystal's error per GPa can be many times that."}, "notes": ["The remaining notes are on the crystal's structure and ground state.", "r²SCAN binds monovalent Cu in oxides too weakly against divalent Cu and the metal, by about 0.1 eV for each Cu atom in our test against measurement. So it makes Cu₂O unstable against CuO and Cu, though the real one is stable.", "r²SCAN puts Cu's and Ag's filled d levels too high, so such a compound's gap is typically 0.8 to 1.5 eV too narrow, and can close."], "structure": {"cell": {"a": 3.427, "c": 11.379}, "sites": [["Lu", "2a", 0, 0, 0], ["Cu", "2c", "1/3", "2/3", 0.25], ["O", "4f", "1/3", "2/3", 0.0905]], "relaxed_in": "r²SCAN", "starting_structure": "a calculated one from the Alexandria database"}, "values": {"gap_slope_with_pressure_meV_per_GPa": 22.1, "gap_slope_with_log_volume_eV": -2.91, "least_direct_gap_slope_with_log_volume_eV": -3.07, "hydrostatic_bulk_modulus_GPa": 131}, "ground_state": {"method": "r²SCAN", "program": "our DFT code", "energy_above_hull_meV_per_atom": 31, "band_gap_eV": 2.76, "magnetic_order": "none"}, "notes_on_the_results": {"notes": ["With 2% less and more volume (steps of 0.02 in ln V), and the shape and atoms relaxed, the pressure changes by +2.73 and −2.52 GPa, which is a bulk modulus of 131 GPa. Each 1% of volume changes a by 0.43% and c by 0.14%.", "The r²SCAN gap changes by +58 meV when squeezed and by −58 meV when stretched, so dE/d ln V is −2.91 eV and dE/dP is 22.1 meV per GPa.", "The least direct gap changes by +61 meV when squeezed and by −62 meV when stretched, so its dE/d ln V is −3.07 eV and its dE/dP is 23.4 meV per GPa.", "The remaining notes are on the crystal's structure and ground state.", "An estimate puts this formula's other structure higher. It rests on a stored DFT result in VASP's r²SCAN, shifted by a fit to the scale of our DFT code's r²SCAN. Only the shift depends on a structure that a learned potential relaxed."]}, "run_times": {"this_property": ["Our DFT code, r²SCAN relaxation in a fixed cell, 5 runs (8 atoms, 484 k-points): from 11 s (1 step) to 18 s (3 steps) on 4 vCPUs (AMD EPYC), summing to 74 s.", "Our DFT code, r²SCAN single point with band energies, 3 runs (8 atoms, 98 k-points, bands at 46 k-points): 8 to 9 s each on 4 vCPUs (AMD EPYC), summing to 26 s.", "Together these used 6.7 vCPU-minutes."]}}